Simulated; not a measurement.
{"property": "XPS core-level shifts at a defect", "host": "α-Al₂O₃", "formula": "Al2O3", "space_group": "R-3c", "defect": "P on a site of Al", "symbol": "P_Al(-4)", "charge": -4, "series": ["Core-level shifts of P in α-Al₂O₃", "Core-level shifts of the host's atoms around a guest on a site of Al in α-Al₂O₃"], "method": "Every value is calculated by DFT, and not measured, in the plane-wave PAW program VASP 6.6.1. The cell has 190 sites, on a lattice from r²SCAN in our DFT code, with one mean-value k-point, a cutoff of 410 eV and the PAW files Al_GW, O and P_GW. The start is the lowest state of this charge in an earlier search of many sites, shapes and spins, in r²SCAN and HSE06. Its relaxation is in the meta-GGA r²SCAN, as a closed shell. That state's bonds, charges and core levels are used to choose at most three atoms, within 5.5 Å of the defect. On that structure, r²SCAN, the screened hybrid HSE06 and the GGA PBEsol give each one's binding energy as the difference of two total energies (ΔSCF), without and with a whole core hole. Its electron leaves the cell, the valence electrons relax, and the atoms and the other core electrons are held. The hole has no spin, and there is no spin–orbit coupling. Such an energy holds a constant of the PAW file, so only its shift is given, from a reference in the same supercell. Our own code aligns each cell with the perfect one by its far atoms' core levels, and takes out the potential of a charged defect's images, as Kumagai and Oba's point charges (Phys. Rev. B 89, 195205) in the crystal's calculated static permittivity. Bader charges are from critic2, with the smooth valence density summed in the whole density's basins, so they can differ from all-electron ones. The warm-ups start from neutral atoms' density, which in a charged cell draws a harmless warning from VASP's mixer (BRMIX).", "definitions": "A positive shift is to a higher binding energy. It's that between two peaks of one sample, with one Fermi level, in the limit of few defects. A defect that moves the Fermi level also moves all the peaks together, which isn't counted. A charged defect's own potential is counted, with no screening by free carriers or by a nearby defect of the other sign. The initial-state part is from the Kohn–Sham core level in the ground state, and the screening part is the rest, which is negative where the electrons screen the hole better than at the reference. The final state is the one that an SCF with a closed shell reached, and there are no satellites, widths or intensities. Few atoms lie beside a dilute defect, so a shift doesn't show that its peak could be seen. A small v is a vacancy.", "lab_check": "This method missed its lab check, whose mark was a mean miss of 25%. On 36 shifts of a host's atom with one or two known bonds changed, r²SCAN's mean miss was 0.63 eV, or 56% of the measured shifts' mean size (59% in HSE06 and 52% in PBEsol). Of the 34 that were measured at 0.3 eV or more, it gave 33 the right sign and 1 almost no shift, but it gave the smaller shift of Si–H in silicon the wrong sign. All are lines of O, C, Si, Ge or As, so no metal's line was checked, and none was measured at a lone defect in a bulk crystal. They are of the same bond at a surface, at an interface or in a film, where its strain, screening and charge differ. Our shift was too large in 13 of the 14 where our defect was charged (mostly O–H), and too small in 15 of the 22 where it was neutral. On 6 shifts between two forms of a guest, mostly in heavily doped or implanted samples, r²SCAN's mean miss was 2.55 eV (89%), with every sign right. Most of that miss is from two shifts in SiO₂ between forms of opposite charge, which it made about 2.5 times too large.", "known_error": "In our tests in r²SCAN, a cell about twice as large moved 35 shifts at 16 charged defects by a mean 0.02 eV (1.5% of their mean size) and at most 0.08, and 12 shifts at 6 neutral ones by a mean 0.04 eV (6%) and at most 0.15, at a deep defect in silicon. A cutoff of 600 eV with harder PAW files for the light elements moved 20 shifts by a mean 0.01 eV (0.7%). Like atoms' core levels in the perfect cells differ by up to 0.04 eV, and mostly by under 0.01, so a shift of under 0.1 eV means little. Searching 47 defects again, with three times the random moves, found a state that was over 0.1 eV lower at 5 of their 154 stable charges (3%), all in oxides.", "notes": ["In our tests on a few gas molecules, the frozen core of this PAW file for P made P 2p shifts about 8% larger than all-electron ΔSCF's in PySCF.", "In our tests on a few gas molecules, the frozen core of this PAW file for Al put two Al 2p shifts a mean 0.15 eV (12%) off all-electron ΔSCF's in PySCF."], "lines": [{"line": "P 2p", "atom": "P1", "which": "the defect's own P", "neighbours_in_r²SCAN": "2 O at 1.81 to 2.05 Å and 2 Al at 2.23 to 2.27 Å", "Bader_charge_in_r²SCAN_e": -0.67, "against": "the line of P_Al(+2) in the same crystal", "shift_eV": {"r²SCAN": -11.02, "HSE06": -11.0, "PBEsol": -10.33}, "agreement_between_methods": "The three methods agree on the sign. They span 0.69 eV, or 6% of their mean size.", "parts_in_r²SCAN_eV": {"initial_state": -10.87, "screening": -0.15}, "alignment_and_images_included_in_r²SCAN_eV": -1.96, "reference_sites_in_r²SCAN": [{"neighbours": "6 O at 1.69 to 1.81 Å", "Bader_charge_e": 3.58}]}, {"line": "Al 2p", "atom": "Al4", "which": "the Al whose bonds the defect changes most, or one of several such, which is on or near a site of its own, 2.2 Å from the nearest part of the defect", "neighbours_in_r²SCAN": "3 O at 1.79 to 1.80 Å and 1 P at 2.23 Å", "Bader_charge_in_r²SCAN_e": 2.4, "against": "the line of Al in the perfect crystal", "shift_eV": {"r²SCAN": -2.43, "HSE06": -2.35, "PBEsol": -2.32}, "agreement_between_methods": "The three methods agree on the sign. They span 0.11 eV, or 5% of their mean size.", "parts_in_r²SCAN_eV": {"initial_state": -2.06, "screening": -0.37}, "alignment_and_images_included_in_r²SCAN_eV": -1.24, "reference_sites_in_r²SCAN": [{"neighbours": "6 O at 1.86 to 1.97 Å", "Bader_charge_e": 2.51}]}, {"line": "O 1s", "atom": "O2", "which": "the O whose bonds the defect changes most, or one of several such, which is on or near a site of its own, 1.8 Å from the nearest part of the defect", "neighbours_in_r²SCAN": "3 Al at 1.76 to 2.02 Å, 1 P at 1.81 Å and 1 O at 2.22 Å", "Bader_charge_in_r²SCAN_e": -1.65, "against": "the line of O in the perfect crystal", "shift_eV": {"r²SCAN": -2.39, "HSE06": -2.38, "PBEsol": -2.3}, "agreement_between_methods": "The three methods agree on the sign. They span 0.09 eV, or 4% of their mean size.", "parts_in_r²SCAN_eV": {"initial_state": -2.09, "screening": -0.3}, "alignment_and_images_included_in_r²SCAN_eV": -1.25, "reference_sites_in_r²SCAN": [{"neighbours": "4 Al at 1.86 to 1.97 Å", "Bader_charge_e": -1.67}]}], "structure_in_r²SCAN": {"shape": "One P lies 0.96 Å from a 6-fold site of Al, with 2 O at 1.81 to 2.05 Å and 2 Al at 2.23 to 2.27 Å. Of the host's other atoms, these have drawn apart: O–Al from 1.97 to 2.72 Å, Al–O from 1.97 to 2.83 Å and Al–O from 1.97 to 2.84 Å.", "largest_force_eV_per_Å": 0.03, "triplet_above_the_closed_shell_at_this_structure_and_k_point_eV": 3.41, "nearest_and_most_shifted_atoms": {"columns": "atom, x, y and z (Å from the defect's middle), Bader charge (e), and initial-state shift (eV; Al 2p, O 1s and P 2p) from its own site in the perfect crystal, or for one of the defect's own atoms from its reference", "rows": ["P1 0.000 0.000 0.000 -0.67 -10.87", "O2 -0.166 -1.802 -0.030 -1.65 -2.09", "O3 -0.566 1.962 -0.196 -1.62 -2.09", "Al4 0.469 0.189 -2.176 +2.40 -2.06", "Al5 -1.839 -1.028 -0.846 +2.46 -1.49", "Al6 -1.695 1.440 1.219 +2.51 -1.34", "O7 2.596 0.344 -0.135 -1.65 -2.91", "O8 -1.087 0.295 2.423 -1.65 -2.77", "O9 -2.761 0.467 -0.159 -1.70 -1.77", "O10 -1.279 0.330 -2.509 -1.69 -1.89", "O11 1.344 -1.154 2.262 -1.65 -2.38", "Al12 0.655 -2.491 1.363 +2.50 -1.75", "Al13 -1.918 1.741 -1.445 +2.51 -1.52", "O14 1.535 -1.257 -2.236 -1.69 -1.07", "O15 1.330 1.559 2.221 -1.65 -2.44", "Al16 0.568 -2.686 -1.376 +2.50 -1.48", "O17 -0.189 1.595 -4.554 -1.65 -2.17"]}, "references": {"P_Al(+2)": "One P lies on a 6-fold site of Al, with 6 O at 1.69 to 1.81 Å."}, "primitive_cell_Å": ["-4.7596 0.0000 0.0000", "2.3798 -4.1219 0.0000", "-2.3798 1.3740 4.3321"], "supercell_matrix": [[-2, -3, -1], [0, 2, -1], [3, 0, -1]], "nearest_image_Å": 12.7}, "run_times": ["r²SCAN relaxation in VASP, with core levels and a triplet's single point, 2 runs (190 atoms): 776 to 815 s each on 16 vCPUs (AMD EPYC, Intel Xeon).", "r²SCAN relaxation of the perfect cell in VASP, with core levels and Bader charges (190 atoms): 284 s on 16 vCPUs (AMD EPYC).", "r²SCAN single point in VASP, and its Bader charges in critic2, 3 runs (190 atoms): 193 to 282 s each on 16 vCPUs (AMD EPYC, Intel Xeon).", "r²SCAN single points without a core hole and with each, in VASP, from a semilocal warm-up, 4 runs (190 atoms): 305 to 1,213 s each on 16 vCPUs (AMD EPYC, Intel Xeon).", "HSE06 single point without a core hole, in VASP, from a semilocal warm-up, 3 runs (190 atoms): 927 to 979 s each on 16 vCPUs (AMD EPYC, Intel Xeon).", "HSE06 single point with a core hole, in VASP, from a semilocal warm-up, 6 runs (190 atoms): 757 to 1,263 s each on 16 vCPUs (AMD EPYC, Intel Xeon).", "PBEsol single points without a core hole and with each, in VASP, from a semilocal warm-up, 4 runs (190 atoms): 157 to 310 s each on 16 vCPUs (AMD EPYC, Intel Xeon).", "PBEsol single point without a core hole, in VASP, from a semilocal warm-up (190 atoms): 63 s on 16 vCPUs (Intel Xeon)."]}